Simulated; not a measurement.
{"formula": "KCuMnS3", "space_group": "P2_1/m", "property": "orbital make-up of the electronic states", "method": {"name": "r²SCAN, with Löwdin's projections of the states", "program": "our DFT code", "known_error": "In our tests on 61 crystals, our DFT code and VASP agreed within 0.05 eV on a centre and 1 point on a share nine times in ten, but another choice of orbitals often changes a share by 10 to 60% of itself, and typically moves a centre by 0.1 eV, or by 0.3 for an early metal's d and 0.7 for a metal's p."}, "notes": ["Our DFT code projects the states on free atoms' orbitals, made orthogonal by Löwdin's method, and our own script averages over energy, so counts and shares are approximate.", "A shell's centre is the mean energy of the middle 80% of its filled states, over all its element's atoms, and its marks are the means around their 10% and 90% points. Its count includes its share of the bonds, so a formally empty shell has one too.", "Energies are from the Fermi level, and states are counted down to −12 eV, or −17 for K 3p and S 3p. A shell may have gaps between its marks, so its centre is a mean and needn't be a level. Weight in a distant band can pull a mark far out, and the centre too.", "Densities of states are of both spins, and are converged to about 5%, except beside narrow peaks and in dips. Those at the Fermi level are averaged over about 0.1 eV, so beside a steep edge they take in its tail.", "The empty d shell of K isn't projected on, though those of Ca, Sr and Ba are. So the other atoms' figures take in part of that weight, and can read up to about a fifth higher than they would beside one of those three.", "The rest of the states lies in shells that aren't named, such as most elements' outer s, or in no orbital, as between the atoms. Most metals' empty p shells aren't projected on, so their neighbours' counts and shares take in part of that weight.", "The remaining notes are on the crystal's structure and ground state.", "Without a U, r²SCAN can turn an insulating sulfide or selenide with moments into a metal, as r²SCAN did GaV₄S₈ in our tests, though most such metals had no gap in HSE06 either.", "r²SCAN can give a metal moments that are too large, or that the real one lacks, and can choose the wrong order."], "caution": "The crystal's structure or ground state is in some doubt; see the notes after the results.", "structure": {"cell": {"a": 8.14, "b": 3.617, "c": 8.902, "beta": 111.71}, "sites": [["K", "2e", 0.2264, 0.25, 0.2616], ["Cu", "2e", 0.0779, 0.25, 0.6003], ["Mn", "2e", 0.6762, 0.25, 0.1489], ["S", "2e", 0.1334, 0.25, 0.869], ["S", "2e", 0.5267, 0.25, 0.864], ["S", "2e", 0.7683, 0.25, 0.4364]], "relaxed_in": "r²SCAN", "starting_structure": "a calculated one from the Alexandria database"}, "values": {"filled_shells": {"K 3p": {"electrons_per_atom": 6.0, "centre_eV": -14.32, "lower_mark_eV": -14.6, "upper_mark_eV": -13.9}, "Cu 3d": {"electrons_per_atom": 9.6, "centre_eV": -2.67, "lower_mark_eV": -4.4, "upper_mark_eV": -1.0}, "Mn 3d": {"electrons_per_atom": 5.3, "centre_eV": -3.88, "lower_mark_eV": -5.4, "upper_mark_eV": -2.1}, "S 3p": {"electrons_per_atom": 4.8, "centre_eV": -3.57, "lower_mark_eV": -5.6, "upper_mark_eV": -1.0}}, "states_at_the_fermi_level_per_eV_per_atom": 0.28, "mean_states_per_eV_per_atom_in_ranges_from_the_fermi_level": {"−1.5 to 0 eV": 0.55, "−0.3 to 0 eV": 0.18, "0 to 0.3 eV": 0.44, "0 to 1.5 eV": 0.49}, "shares_at_the_fermi_level_percent": {"S 3p": 57, "Mn 3d": 24, "Cu 3d": 13, "the rest": 6}, "states_at_the_fermi_level_per_eV_per_atom_of_its_element": {"Cu 3d": 0.22, "Mn 3d": 0.41, "S 3p": 0.32}}, "ground_state": {"method": "r²SCAN", "program": "our DFT code", "energy_above_hull_meV_per_atom": 15, "magnetic_order": "antiferromagnetic", "kind_of_order_is_decided_in_this_method": false}, "notes_on_the_results": {"notes": ["Within 1.5 eV of the Fermi level the density of states, per eV and atom and averaged over about 0.1 eV, is highest (1.03) at −1.05 eV. Within 1.5 eV of the Fermi level it is lowest (0.15) at −0.20 eV.", "The remaining notes are on the crystal's structure and ground state.", "The magnetic order is undecided, since the lowest states are too close to rank with confidence."]}, "run_times": {"this_property": ["Our DFT code, r²SCAN single point with density of states (24 atoms, 150 k-points, 576-point k-mesh for the density of states, spin-polarised): 6.9 min on 16 vCPUs (Intel Xeon)."]}}